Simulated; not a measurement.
{"formula": "CsRbGeO2S", "space_group": "C2/m", "property": "spin–orbit splittings at the band edges", "method": {"name": "r²SCAN with spin–orbit coupling", "program": "dft", "known_error": "In our tests on 11 semiconductors with no atom heavier than tellurium, r²SCAN's split-off energies were typically 5% under the measured ones (in Carrier and Wei, arXiv:cond-mat/0403409), while its gaps are usually too narrow, and its spin splittings have had only one test against measurement (Sakano et al., arXiv:1205.3005)."}, "notes": ["The bands, and so the gap, were made self-consistent with spin–orbit coupling, with no atom moved.", "The crystal has an inversion, which with time reversal keeps every level twofold, so no band's spins are split.", "Coordinates of k are in the reciprocal axes of the conventional cell.", "The remaining notes are on the crystal's structure and ground state.", "The gap in r²SCAN is typically 20 to 30% too narrow, by our tests."], "values": {"r²SCAN_gap_without_the_coupling_eV": 3.43, "r²SCAN_gap_with_the_coupling_eV": 3.43, "valence_top_at": "zone-boundary point k = (1, 0, 0)", "conduction_bottom_at": "Γ", "valence_spin_splitting_meV": 0, "valence_spin_splitting_coefficient_α_eV_Å": 0, "conduction_spin_splitting_meV": 0, "conduction_spin_splitting_coefficient_α_eV_Å": 0}, "structure": {"cell": {"a": 12.363, "b": 6.571, "c": 9.297, "beta": 128.01}, "sites": [["Cs", "4i", 0.2475, 0, 0.8606], ["Rb", "4i", 0.4432, 0, 0.6326], ["Ge", "4i", 0.116, 0, 0.1723], ["O", "4g", 0, 0.1946, 0], ["O", "4i", 0.2743, 0, 0.2208], ["S", "4i", 0.1065, 0, 0.3963]], "relaxed_in": "r²SCAN", "starting_structure": "a calculated one from the Open Quantum Materials Database"}, "ground_state": {"method": "r²SCAN", "program": "dft", "energy_above_hull_meV_per_atom": 23, "magnetic_order": "none"}, "notes_on_the_results": {"notes": ["Without the coupling, neither edge is a threefold level that lies clear of the other bands, so no split-off energy is given."]}, "run_times": {"this_property": ["r²SCAN+SOC single point with band energies (12 atoms, 36 k-points, with a search for the band edges over many further k-points): 18 s on 16 vCPUs (Intel Xeon)."]}}